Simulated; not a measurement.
{"formula": "U5Mo10B24", "space_group": "Pmmn", "property": "Bader charges", "method": {"name": "r²SCAN, with Bader's analysis of the density", "program": "our DFT code", "known_error": "In our tests on over 100 crystals, our DFT code's and VASP's mean charges of an element differed by 0.01 e in the median, and by about 0.3 e at most, in perchlorates, where our DFT code's match a calculation with all the electrons."}, "notes": ["Sites are numbered by element in the order of the structure's list, and are given only where an element's atoms differ by 0.05 e or more.", "A Bader charge is not an oxidation state: in a salt it's usually smaller, and in an alloy it also counts how the atoms share the space.", "Our own script averages the atoms' charges, and gives any maximum of the density on a bond between two like atoms of a non-metal or metalloid to those atoms.", "Electrons between the atoms, as in an electride, count as an atom's unless the density has a maximum there.", "The values leave out spin–orbit coupling.", "The remaining notes are on the crystal's structure and ground state.", "A partly filled 5f shell has several states in r²SCAN, and a calculation can end in one that is up to 0.1 eV per atom above the lowest, with another gap and another ranking of the magnetic orders. In our tests, r²SCAN's volumes for metals with moments on uranium ran from 4% too small to 7% too large.", "DFT can miss strong correlation in the 5f bands of uranium, so the real states at the Fermi level may be quite different.", "r²SCAN can give a metal moments that are too large, or that the real one lacks, and can choose the wrong order."], "caution": "The crystal's structure or ground state is in some doubt; see the notes after the results.", "structure": {"origin_choice": 2, "cell": {"a": 3.115, "b": 17.961, "c": 14.634}, "sites": [["U", "2a", 0.25, 0.25, 0.0188], ["U", "4e", 0.25, 0.5062, 0.8223], ["U", "4e", 0.25, 0.6363, 0.4761], ["Mo", "2b", 0.25, 0.75, 0.1584], ["Mo", "2b", 0.25, 0.75, 0.6571], ["Mo", "4e", 0.25, 0.0378, 0.3724], ["Mo", "4e", 0.25, 0.1627, 0.2238], ["Mo", "4e", 0.25, 0.1703, 0.7077], ["Mo", "4e", 0.25, 0.6061, 0.0349], ["B", "2a", 0.25, 0.25, 0.4572], ["B", "2a", 0.25, 0.25, 0.5796], ["B", "2b", 0.25, 0.75, 0.3595], ["B", "2b", 0.25, 0.75, 0.8344], ["B", "4e", 0.25, 0.0144, 0.5281], ["B", "4e", 0.25, 0.0206, 0.0208], ["B", "4e", 0.25, 0.0571, 0.6392], ["B", "4e", 0.25, 0.1055, 0.0847], ["B", "4e", 0.25, 0.1511, 0.863], ["B", "4e", 0.25, 0.1635, 0.3836], ["B", "4e", 0.25, 0.5734, 0.2978], ["B", "4e", 0.25, 0.6192, 0.19], ["B", "4e", 0.25, 0.6248, 0.6661], ["B", "4e", 0.25, 0.657, 0.891]], "relaxed_in": "r²SCAN", "starting_structure": "a measured one from the Crystallography Open Database"}, "values": {"mean_charges_e": {"U": 1.51, "Mo": 0.78, "B": -0.64}, "charges_of_unlike_sites_e": {"U1": 1.37, "U2": 1.52, "U3": 1.56, "Mo1": 0.57, "Mo2": 0.81, "Mo3": 0.82, "Mo4": 0.76, "Mo5": 0.83, "Mo6": 0.81, "B1": -0.52, "B2": -0.56, "B3": -0.79, "B4": -0.7, "B5": -0.59, "B6": -0.54, "B7": -0.59, "B8": -0.61, "B9": -0.79, "B10": -0.68, "B11": -0.59, "B12": -0.62, "B13": -0.75, "B14": -0.63}, "mean_basin_volumes_Å3": {"U": 17.1, "Mo": 12.7, "B": 8.2}}, "ground_state": {"method": "r²SCAN", "program": "our DFT code", "energy_above_hull_meV_per_atom": 0, "magnetic_order": "antiferromagnetic"}, "notes_on_the_results": {"notes": ["The remaining notes are on the crystal's structure and ground state.", "The ground state's moments on uranium are the spins alone, without the orbital moments that spin–orbit coupling brings. The real moments on uranium, and their order, may be quite different, and in many such metals they vanish."]}, "run_times": {"this_property": ["Our DFT code, r²SCAN single point with Bader charges (78 atoms, 132 k-points, spin-polarised): 45 min on 16 vCPUs (Intel Xeon)."]}}